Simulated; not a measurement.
{"formula": "TiCo2Zn", "space_group": "Fm-3m", "property": "magnetic ground state among collinear orders", "method": {"name": "r²SCAN", "program": "dft", "known_error": "On metals of V to Ni other than oxides and halides in our tests, it told rightly whether a magnet has a net moment or is an antiferromagnet in 82 of 96, made strong magnets' net moments 14% too large on average, and gave moments to 13 of 22 that have no magnetic order. Its competing phases and elements may have used any of our builds. Put on one zero, their energies agreed within 0.13 meV per atom in nine of ten, but about one magnetic run in fifty ended in another state."}, "notes": ["The moments are spins alone, and a site's is that within a sphere whose radius is about 0.4 of its atom's shortest bond.", "Plain r²SCAN's moments in the antiferromagnetic metals that we tested were about right where the measured ones are large, but 1 to 2 μB too high where those are about 2 μB or less. Plain r²SCAN also gives moments, small or large, to many metals that have no magnetic order."], "caution": "Some of these results are doubtful; see the notes after them.", "structure": {"cell": {"a": 5.803}, "sites": [["Ti", "4a", 0, 0, 0], ["Co", "8c", 0.25, 0.25, 0.25], ["Zn", "4b", 0.5, 0.5, 0.5]], "relaxed_in": "r²SCAN", "starting_structure": "a calculated one from the Open Quantum Materials Database"}, "values": {"magnetic_order": "antiferromagnetic", "kind_of_order_is_decided_in_this_method": true, "net_moment_μB_per_formula_unit": 0.0, "site_moments_μB": {"Co": [1.15, -1.15]}, "list_of_orders": [{"order": "the ground state's order (spins opposed in 1/3 of the Co–Co pairs at 2.87 Å)", "energy_meV_per_magnetic_atom": -25}, {"order": "no moments", "energy_meV_per_magnetic_atom": 0}]}, "ground_state": {"method": "r²SCAN", "program": "dft", "energy_above_hull_meV_per_atom": 0}, "notes_on_the_results": {"notes": ["By their coarse meshes of k-points, the list's energies can be several meV off.", "Spins are opposed in 1/3 of the Co–Co pairs at 2.90 Å and in 2/3 at 4.10 Å. The spins form alternating (100) layers, 2.9 Å apart.", "This is the lowest state found from eight collinear starts. The list's distances and energies, per Co, are from rougher runs with fewer k-points, on the structure relaxed from parallel spins. With the two compared states relaxed and with the full k-points, this state lies 40 meV per Co below the state without moments.", "In its magnetic order, a distortion strains the crystal by up to 1.9%, which is averaged out in the structure that is given."]}}